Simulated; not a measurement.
{"formula": "BAs", "crystal": "BAs", "space_group": "F-43m", "property": "how much a point defect lowers the lattice thermal conductivity", "of": {"defect": "C on B's site", "site": "4a (0, 0, 0)", "charge": 1, "unpaired_electrons": 0, "guest's_distance_from_that_site_in_r²SCAN_Å": 0.0, "masses_amu": {"C": 12.0, "B": 10.8}, "1e20_per_cm3_as_percent_of_the_atoms": 0.14}, "series": ["Defects on B's site in BAs, at a charge of +1, as scatterers of heat", "C on B's site in BAs, at each charge, as a scatterer of heat", "C on B's site in different crystals, at a charge of +1, as a scatterer of heat"], "method": {"programs": "VASP 6.6.1 for the forces, phono3py 4.13 for three-phonon scattering and the Boltzmann equation, FourPhonon 1.3 for four-phonon scattering, and our own scripts for the sum over the three lowest branches, isotope scattering (by Tamura's formula), relaxations, force constants and T-matrix", "steps": ["The defect's spin and starting structure were taken from a separate search of ours in VASP, among several structures. By that search's energies in r²SCAN, set against HSE06's band edges, this is its stable charge for Fermi levels from 0 to 1.47 eV above the valence-band top, in a gap of 1.83 eV.", "It was relaxed in r²SCAN in supercells of 64 and 216 sites, and from r²SCAN's structure in HSE06 and in PBEsol in 64, each at that method's own lattice constants, in a uniform background charge. Since one k-point can distort a defect in the small supercell, r²SCAN relaxed it there with 4 symmetric ones, and the force that one alone then leaves was taken out of the other two methods' relaxations. Its distances and stretching constants are given for the large supercell in r²SCAN, and for the small one in the other two.", "In each of those, force constants were calculated for the guest and its first neighbours, and for any far-moved or spin-bearing atoms and their neighbours, by moves of ±0.02 Å, with symmetry used for equivalent atoms. In r²SCAN's small supercell that was done for the nearest 17 atoms, out to about the second neighbours, and every method takes the outer ones' part from there. HSE06 and PBEsol take the change from the small supercell to the large one from r²SCAN. Further out, to about 9 Å, the change in the force constants comes from the defect's strain and the pure crystal's third-order constants.", "Each phonon's rate of scattering is the T-matrix's, which holds to all orders for one defect in an endless crystal (after Mingo and others, 2010). It's averaged over the defect's orientations, multiplied by the concentration, and added to the phonon's other rates. A rate that is given for a frequency is a weighted mean over the phonons within about 12% of it, each scaled to it as the fourth power (or within about 20% and as the square, for the pure crystal's). So near a sharp resonance it can be far from the rate at that very frequency. Mass and bonds interfere, so their separate parts don't add up to the whole. A resonance here is a frequency at which one scattering channel's phase shift rises through an odd multiple of π/2, where that channel scatters as strongly as it can. It may be sharp or very broad, and is counted only if the shift goes on by at least 0.1π before it falls back. The shifts are found with the crystal's spectrum smoothed over about 0.2% of its highest frequency, so a resonance that needs a sharper feature of that spectrum, such as a flat band's edge, isn't counted. In 200 tests on coarser grids of frequencies and wavevectors, 96% gave the same result within 3%. In the others the lowest resonance moved by up to 60%, or was found on only one grid.", "The pure crystal was relaxed in each method, at 0 K and with no thermal expansion. HSE06's was relaxed in r²SCAN with the hybrid's change in the forces and stress added, as found in a supercell of 64 atoms.", "Its harmonic force constants come from moving each atom by ±0.02 Å, in r²SCAN in a supercell of 216 atoms. HSE06's and PBEsol's are those, plus the method's own difference from r²SCAN in 64 atoms. Each supercell has one k-point, away from Γ, and a cutoff of 420 eV. The dipoles' long-range part has VASP's Born charges in PBEsol, and the electronic permittivity in r²SCAN from our DFT code.", "Its third- and fourth-order constants were fitted to the forces in small, randomly shaken supercells, in r²SCAN and in PBEsol. HSE06 has no fit of its own. It takes r²SCAN's, with the third order multiplied by 1.04, the ratio of the two methods' cubic forces in one shaken supercell.", "The conductivity is the lattice's alone, with three-phonon, four-phonon and natural isotope scattering, and is a mean over directions unless one is named. Relaxation times were summed over a mesh of 29,791 wavevectors, except in the three lowest branches, which our own script summed over 6,000 distinct ones that crowd towards Γ. There the three- and four-phonon rates are interpolated, with the three-phonon ones near Γ calculated on meshes two and four times as fine. For longer waves than were calculated, both are taken to fall as the square of the frequency. What the full solution of the Boltzmann equation adds to the relaxation times' result was taken from a mesh of 9,261 wavevectors, and the tunnelling between branches was added."], "known_error": "This method missed our pass mark against measurements at 300 K. For 11 impurities that give few free carriers, r²SCAN's added thermal resistivity is typically off by a factor of 1.6, either way, where the mark was 1.5. The worst three are off by 2.5 to 3, and the conductivity itself typically by 22%. Of 21 pairs of their samples that differ clearly, 15 are in the right order. A twelfth impurity gave no result. It's much worse for dopants that give free carriers. For five in Si, 3C-SiC and GaN, the measured added resistivity is typically four times r²SCAN's, and can be far more, probably because the carriers' own scattering is left out. So these values aren't those of a crystal with that many free carriers. The change in the force constants is cut off beyond the nearest atoms, in every method alike. Against r²SCAN's own forces for a frozen sound wave, on ten dopants, that put the bonds' part of the scattering off by about 10% in the middle of the acoustic band, and by a typical factor of 1.5 (2.7 at worst) at the lowest frequencies tested, either way. Against published calculations of 12 defects, r²SCAN's added resistivity is within 40% for nine. For three shallow dopants it's about two to four times smaller than theirs, which we haven't explained."}, "results": {"r²SCAN": {"mean_conductivity_at_300_K_without_free_carriers_W_per_m_K": {"pure": 1450, "1e17 per cm³": 1440, "1e18 per cm³": 1420, "1e19 per cm³": 1270, "1e20 per cm³": 677, "1e21 per cm³": 209}, "defects_per_cm3_that_lower_it_by": {"a tenth": 8e+18, "half": 8.6e+19}, "with_1e20_defects_per_cm3": {"fall_at_300_K_percent": 53, "added_thermal_resistivity_at_300_K_m_K_per_kW": 0.79, "conductivity_at_300_K_with_part_of_the_scattering_W_per_m_K": {"the change of mass alone": 1440, "the change of the bonds alone": 682}, "other_conductivities_W_per_m_K": {"at 200 K": {"pure": 2620, "with_defects": 886}, "at 400 K": {"pure": 882, "with_defects": 523}, "at 600 K": {"pure": 435, "with_defects": 328}, "with boundaries that limit free paths to 20 nm, at 300 K": {"pure": 24.7, "with_defects": 24.0}, "with boundaries that limit free paths to 100 nm, at 300 K": {"pure": 111, "with_defects": 98.7}, "with boundaries that limit free paths to 1000 nm, at 300 K": {"pure": 617, "with_defects": 393}}, "below_which_half_of_the_heat_is_carried_by_relaxation_times_at_300_K": {"frequency_THz": {"pure": 5.7}, "free_path_nm": {"pure": 870}}, "mean_scattering_rates_of_phonons_at_300_K_per_ns": {"1.5 THz": {"by_the_defects": 0.0048, "by_their_mass_alone": 5.7e-05, "by_their_bonds_alone": 0.0048, "in_the_pure_crystal": 3.8}, "2 THz": {"by_the_defects": 0.019, "by_their_mass_alone": 0.00019, "by_their_bonds_alone": 0.019, "in_the_pure_crystal": 7.9}, "3 THz": {"by_the_defects": 0.14, "by_their_mass_alone": 0.0011, "by_their_bonds_alone": 0.14, "in_the_pure_crystal": 8.1}, "4 THz": {"by_the_defects": 0.81, "by_their_mass_alone": 0.0049, "by_their_bonds_alone": 0.81, "in_the_pure_crystal": 4.7}, "6 THz": {"by_the_defects": 6.1, "by_their_mass_alone": 0.015, "by_their_bonds_alone": 6.0, "in_the_pure_crystal": 3.8}, "8 THz": {"by_the_defects": 6.7, "by_their_mass_alone": 0.0032, "by_their_bonds_alone": 6.7, "in_the_pure_crystal": 9.2}}}, "lowest_resonance": "none up to 8.8 THz, below which over 90% of the pure crystal's heat is carried", "the_guest's_neighbours": [{"to": "4 As", "distance_Å": 2.05, "stretching_constant_eV_per_Å2": 6.1}], "B's_neighbours_in_the_pure_crystal": [{"to": "4 As", "distance_Å": 2.07, "stretching_constant_eV_per_Å2": 8.2}], "principal_stiffnesses_against_moving_that_atom_alone_eV_per_Å2": {"C": [16.1, 16.1, 16.1], "B in the pure crystal": [16.8, 16.8, 16.8]}}, "HSE06": {"mean_conductivity_at_300_K_without_free_carriers_W_per_m_K": {"pure": 1620, "1e17 per cm³": 1620, "1e18 per cm³": 1590, "1e19 per cm³": 1420, "1e20 per cm³": 749, "1e21 per cm³": 229}, "defects_per_cm3_that_lower_it_by": {"a tenth": 7.8e+18, "half": 8.4e+19}, "with_1e20_defects_per_cm3": {"fall_at_300_K_percent": 54, "added_thermal_resistivity_at_300_K_m_K_per_kW": 0.72, "conductivity_at_300_K_with_part_of_the_scattering_W_per_m_K": {"the change of mass alone": 1610, "the change of the bonds alone": 755}, "other_conductivities_W_per_m_K": {"at 200 K": {"pure": 2810, "with_defects": 969}, "at 400 K": {"pure": 1010, "with_defects": 586}, "at 600 K": {"pure": 505, "with_defects": 375}, "with boundaries that limit free paths to 20 nm, at 300 K": {"pure": 25.3, "with_defects": 24.6}, "with boundaries that limit free paths to 100 nm, at 300 K": {"pure": 114, "with_defects": 102}, "with boundaries that limit free paths to 1000 nm, at 300 K": {"pure": 657, "with_defects": 423}}, "below_which_half_of_the_heat_is_carried_by_relaxation_times_at_300_K": {"frequency_THz": {"pure": 5.8}, "free_path_nm": {"pure": 960}}, "mean_scattering_rates_of_phonons_at_300_K_per_ns": {"1.5 THz": {"by_the_defects": 0.0044, "by_their_mass_alone": 5.5e-05, "by_their_bonds_alone": 0.0044, "in_the_pure_crystal": 3.2}, "2 THz": {"by_the_defects": 0.017, "by_their_mass_alone": 0.00018, "by_their_bonds_alone": 0.017, "in_the_pure_crystal": 6.8}, "3 THz": {"by_the_defects": 0.13, "by_their_mass_alone": 0.001, "by_their_bonds_alone": 0.13, "in_the_pure_crystal": 7.6}, "4 THz": {"by_the_defects": 0.76, "by_their_mass_alone": 0.0047, "by_their_bonds_alone": 0.76, "in_the_pure_crystal": 4.7}, "6 THz": {"by_the_defects": 5.8, "by_their_mass_alone": 0.016, "by_their_bonds_alone": 5.8, "in_the_pure_crystal": 3.5}, "8 THz": {"by_the_defects": 5.1, "by_their_mass_alone": 0.0037, "by_their_bonds_alone": 5.0, "in_the_pure_crystal": 8.4}}}, "lowest_resonance": "none up to 8.9 THz, below which over 90% of the pure crystal's heat is carried", "the_guest's_neighbours": [{"to": "4 As", "distance_Å": 2.04, "stretching_constant_eV_per_Å2": 7.0}], "B's_neighbours_in_the_pure_crystal": [{"to": "4 As", "distance_Å": 2.06, "stretching_constant_eV_per_Å2": 8.9}], "principal_stiffnesses_against_moving_that_atom_alone_eV_per_Å2": {"C": [17.7, 17.7, 17.7], "B in the pure crystal": [17.8, 17.8, 17.8]}}, "PBEsol": {"mean_conductivity_at_300_K_without_free_carriers_W_per_m_K": {"pure": 1250, "1e17 per cm³": 1250, "1e18 per cm³": 1240, "1e19 per cm³": 1130, "1e20 per cm³": 664, "1e21 per cm³": 217}, "defects_per_cm3_that_lower_it_by": {"a tenth": 1.1e+19, "half": 1.2e+20}, "with_1e20_defects_per_cm3": {"fall_at_300_K_percent": 47, "added_thermal_resistivity_at_300_K_m_K_per_kW": 0.71, "conductivity_at_300_K_with_part_of_the_scattering_W_per_m_K": {"the change of mass alone": 1240, "the change of the bonds alone": 668}, "other_conductivities_W_per_m_K": {"at 200 K": {"pure": 2250, "with_defects": 895}, "at 400 K": {"pure": 770, "with_defects": 501}, "at 600 K": {"pure": 382, "with_defects": 305}, "with boundaries that limit free paths to 20 nm, at 300 K": {"pure": 24.3, "with_defects": 23.6}, "with boundaries that limit free paths to 100 nm, at 300 K": {"pure": 108, "with_defects": 97.0}, "with boundaries that limit free paths to 1000 nm, at 300 K": {"pure": 569, "with_defects": 385}}, "below_which_half_of_the_heat_is_carried_by_relaxation_times_at_300_K": {"frequency_THz": {"pure": 5.4}, "free_path_nm": {"pure": 840}}, "mean_scattering_rates_of_phonons_at_300_K_per_ns": {"1.5 THz": {"by_the_defects": 0.0051, "by_their_mass_alone": 6.4e-05, "by_their_bonds_alone": 0.0051, "in_the_pure_crystal": 3.5}, "2 THz": {"by_the_defects": 0.02, "by_their_mass_alone": 0.00021, "by_their_bonds_alone": 0.02, "in_the_pure_crystal": 7.3}, "3 THz": {"by_the_defects": 0.16, "by_their_mass_alone": 0.0013, "by_their_bonds_alone": 0.16, "in_the_pure_crystal": 6.9}, "4 THz": {"by_the_defects": 1.2, "by_their_mass_alone": 0.0067, "by_their_bonds_alone": 1.3, "in_the_pure_crystal": 4.9}, "6 THz": {"by_the_defects": 5.2, "by_their_mass_alone": 0.013, "by_their_bonds_alone": 5.2, "in_the_pure_crystal": 4.0}, "8 THz": {"by_the_defects": 6.6, "by_their_mass_alone": 0.0025, "by_their_bonds_alone": 6.6, "in_the_pure_crystal": 11}}}, "lowest_resonance": "none up to 8.4 THz, below which over 90% of the pure crystal's heat is carried", "the_guest's_neighbours": [{"to": "4 As", "distance_Å": 2.05, "stretching_constant_eV_per_Å2": 6.4}], "B's_neighbours_in_the_pure_crystal": [{"to": "4 As", "distance_Å": 2.07, "stretching_constant_eV_per_Å2": 8.4}], "principal_stiffnesses_against_moving_that_atom_alone_eV_per_Å2": {"C": [15.8, 15.8, 15.8], "B in the pure crystal": [16.6, 16.6, 16.6]}}}, "agreement": "At 300 K, 1e20 of these defects per cm³ lower the mean conductivity by 53% in r²SCAN, 54% in HSE06 and 47% in PBEsol. So the methods agree closely on the added resistivity, whose largest value is 1.11 times the smallest. Beside that of the B that it replaces, the guest's mean stiffness is 5% lower in r²SCAN, 1% lower in HSE06 and 5% lower in PBEsol. In every method the change of the bonds alone scatters more than that of mass. None of them has a resonance in the range that was searched.", "structure": {"host": {"cell_in_Å": {"r²SCAN": {"a": 4.787}, "HSE06": {"a": 4.768}, "PBEsol": {"a": 4.778}}, "sites_in_r²SCAN": [["B", "4a", 0.0, 0.0, 0.0], ["As", "4c", 0.25, 0.25, 0.25]], "starting_structure": "a measured one from the Crystallography Open Database"}, "the_guest's_place_in_r²SCAN_as_fractions_of_the_cell": [0.0, 0.0, 0.0], "nearby_atoms_in_r²SCAN_in_Å_from_the_guest_with_x_along_a_and_y_in_the_plane_of_a_and_b": [["C", 0.0, 0.0, 0.0], ["As", 1.19, 1.19, 1.18], ["As", -1.19, -1.19, 1.19], ["As", -1.18, 1.19, -1.19], ["As", 1.19, -1.18, -1.19], ["B", 2.39, 2.39, -0.02], ["B", -2.38, -2.38, -0.02], ["B", -2.38, -0.02, -2.38], ["B", 0.02, 2.39, -2.39], ["B", 2.38, -0.02, 2.38], ["B", 0.02, -2.38, 2.38], ["B", 2.38, -2.38, 0.02], ["B", -0.02, -2.38, -2.38], ["B", 2.39, 0.02, -2.39], ["B", -2.38, 2.38, 0.02], ["B", -2.38, 0.02, 2.38], ["B", -0.02, 2.38, 2.38]]}, "notes": {"on all the methods": ["These values are for this defect alone, spread at random, with no clusters or precipitates. The higher concentrations may be far more than the crystal can dissolve.", "A charged defect comes with free carriers or with other defects that balance its charge, and their own scattering is left out, as is any heat that carriers conduct. For a shallow dopant, the free carriers can scatter more than the dopant does.", "Spin–orbit coupling is left out.", "In r²SCAN, the added resistivity at 1e20 per cm³ changes by 1.4% without the finest mesh of wavevectors, by relaxation times, and by 4.9% if the second neighbours' own force constants come from the strain alone.", "The pure crystal's own force constants and scattering rates were calculated once beforehand, in 80 core-hours, which the runs below leave out.", "VASP prints its BRMIX warning once in a charged cell's first, rough run, since that starts from neutral atoms' density. That one is harmless."]}, "run_times": ["r²SCAN relaxation in VASP, 2 runs (64 to 216 atoms): 364 to 1,729 s each on 32 vCPUs (AMD EPYC, Intel Xeon).", "r²SCAN relaxation in VASP (64 atoms): 55 s on 16 vCPUs (AMD EPYC).", "r²SCAN force constants in VASP (64 atoms): 614 s on 16 vCPUs (AMD EPYC).", "the change in the force constants, and the supercell's stability, 4 runs: 1 to 3 s each on 4 vCPUs (AMD EPYC).", "r²SCAN force constants in VASP (216 atoms): 1,743 s on 32 vCPUs (AMD EPYC).", "the T-matrix, and the Boltzmann equation in phono3py, 3 runs: 267 to 332 s each on 16 vCPUs (AMD EPYC, Intel Xeon).", "the scattering's phase shifts, for any resonances, 3 runs: 92 to 109 s each on 16 vCPUs (AMD EPYC).", "HSE06 relaxation in VASP (64 atoms): 204 s on 16 vCPUs (AMD EPYC).", "HSE06 force constants in VASP (64 atoms): 953 s on 16 vCPUs (AMD EPYC).", "PBEsol relaxation in VASP (64 atoms): 42 s on 16 vCPUs (AMD EPYC).", "PBEsol force constants in VASP (64 atoms): 157 s on 16 vCPUs (AMD EPYC)."]}